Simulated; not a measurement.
{"formula": "MnCo4Zn", "space_group": "C2/m", "property": "Bader charges", "method": {"name": "r²SCAN, with Bader's analysis of the density", "program": "our DFT code", "known_error": "In our tests on over 100 crystals, our DFT code's and VASP's mean charges of an element differed by 0.01 e in the median, and by about 0.3 e at most, in perchlorates, where our DFT code's match a calculation with all the electrons."}, "notes": ["A Bader charge is not an oxidation state: in a salt it's usually smaller, and in an alloy it also counts how the atoms share the space.", "Our own script averages the atoms' charges, and gives any maximum of the density on a bond between two like atoms of a non-metal or metalloid to those atoms.", "Electrons between the atoms, as in an electride, count as an atom's unless the density has a maximum there.", "The remaining notes are on the crystal's structure and ground state.", "r²SCAN puts the magnetic metals Cr, Fe and Co too low in energy beside many of their compounds, so one that has been made can seem unstable, most of all where that element is among its competing phases.", "r²SCAN can give a metal moments that are too large, or that the real one lacks, and can choose the wrong order."], "caution": "The crystal's structure or ground state is in some doubt; see the notes after the results.", "structure": {"cell": {"a": 9.174, "b": 2.856, "c": 5.641, "beta": 107.81}, "sites": [["Mn", "2a", 0, 0, 0], ["Co", "4i", 0.3216, 0, 0.1606], ["Co", "4i", 0.3228, 0, 0.6618], ["Zn", "2c", 0, 0, 0.5]], "relaxed_in": "r²SCAN", "starting_structure": "a calculated one from the Alexandria database"}, "values": {"mean_charges_e": {"Mn": 0.46, "Co": -0.14, "Zn": 0.09}, "mean_basin_volumes_Å3": {"Mn": 11.2, "Co": 11.8, "Zn": 11.9}}, "ground_state": {"method": "r²SCAN", "program": "our DFT code", "energy_above_hull_meV_per_atom": 38, "magnetic_order": "ferromagnetic"}, "notes_on_the_results": {"notes": ["The remaining notes are on the crystal's structure and ground state.", "The crystal's relaxation moved far from the starting structure."]}, "run_times": {"this_property": ["Our DFT code, r²SCAN single point with Bader charges (6 atoms, 1,152 k-points, spin-polarised): 38 s on 16 vCPUs (AMD EPYC)."]}}